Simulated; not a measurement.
{"formula": "BaCuHgF6", "space_group": "C2", "property": "relaxed structure and formation energy", "method": {"name": "r²SCAN", "program": "dft", "known_error": "On oxides and halides in our tests, it missed measured formation enthalpies by 0.07 eV per atom and volumes by 1% on average. Its competing phases and elements may have used any of our builds. Put on one zero, their energies agreed within 0.13 meV per atom in nine of ten, but about one magnetic run in fifty ended in another state."}, "notes": ["The values with spin–orbit coupling rest on a further run, with no atom moved and the spins started along c. All the others leave it out.", "The hull is built from a list of measured and predicted phases of these elements, in the same method. Most of those were relaxed by a learned potential and then loosely by DFT, which in a few left the potential's cell as it was.", "In our tests the cohesive energies of 22 transition metals missed by 0.4 eV per atom on average, and a compound carries its elements' errors in proportion.", "A label such as F1 counts that element's sites, in the structure's order.", "The formation energy is relative to bcc Ba, fcc Cu, solid Hg and F₂ molecules.", "Our list of phases has no other structure of this formula, so none was compared.", "r²SCAN can choose the wrong magnetic order, or give one to a crystal that really has none."], "caution": "Some of these results are doubtful; see the notes after them.", "structure": {"cell": {"a": 5.995, "b": 8.593, "c": 5.947, "beta": 98.36}, "sites": [["Ba", "2a", 0, 0, 0], ["Cu", "2b", 0, 0.2891, 0.5], ["Hg", "2b", 0, 0.6771, 0.5], ["F", "4c", 0.17, 0.4429, 0.6707], ["F", "4c", 0.1704, 0.1365, 0.6768], ["F", "4c", 0.2174, 0.7617, 0.7982]], "relaxed_in": "r²SCAN", "before_relaxation": {"source": "a calculated one from the Alexandria database", "space_group": "C2", "cell": {"a": 6.128, "b": 9.227, "c": 5.742, "beta": 95.39}, "sites": [["Ba", "2a", 0, 0, 0], ["Cu", "2b", 0, 0.3103, 0.5], ["Hg", "2b", 0, 0.6722, 0.5], ["F", "4c", 0.1573, 0.4584, 0.6832], ["F", "4c", 0.1608, 0.1643, 0.684], ["F", "4c", 0.2054, 0.7869, 0.7826]]}}, "values": {"formation_energy_eV_per_atom": -2.505, "energy_above_hull_meV_per_atom": 59, "cohesive_energy_eV_per_atom": 3.8, "band_gap_eV": 2.39, "gap_is_direct": true, "least_direct_gap_eV": 2.39, "density_g_per_cm3": 5.65, "volume_Å3_per_atom": 16.84, "magnetic_order": "ferromagnetic", "kind_of_order_is_decided_in_this_method": false, "net_moment_μB_per_formula_unit": 1.0, "formation_energy_with_spin_orbit_eV_per_atom": -2.499, "band_gap_with_spin_orbit_eV": 2.38, "dimensions_of_bonding": 3, "is_polar": true, "nearest_neighbours_Å": {"Cu–F": 1.87, "Hg–F": 2.17, "Ba–F": 2.59}, "neighbours": {"Ba": "8 F at 2.59 to 2.96 Å", "Cu": "6 F (2 at 1.87, 2 at 1.89 and 2 at 2.64 Å) [CuF₄ square]", "Hg": "6 F (2 at 2.17, 2 at 2.40 and 2 at 2.41 Å)", "F1": "1 Cu at 1.87 Å, 1 Hg at 2.41 Å and 1 Ba at 2.62 Å", "F2": "1 Cu at 1.89 Å, 1 Hg at 2.40 Å and 1 Ba at 2.59 Å", "F3": "1 Hg at 2.17 Å, 1 Cu at 2.64 Å and 2 Ba at 2.79 and 2.96 Å"}, "shortest_distances_of_other_pairs_Å": {"Cu–Hg": 3.15, "Ba–Cu": 3.87}, "lowest_mixture_of_other_formulas": [{"formula": "Ba6Cu11F34", "space_group": "P-1", "share_of_atoms": 0.354, "formation_energy_eV_per_atom": -2.689, "structure_is_from": "the Materials Project"}, {"formula": "HgF2", "space_group": "Fm-3m", "share_of_atoms": 0.333, "formation_energy_eV_per_atom": -1.614, "structure_is_from": "the Materials Project"}, {"formula": "Ba2CuF6", "space_group": "Cmce", "share_of_atoms": 0.312, "formation_energy_eV_per_atom": -3.434, "structure_is_from": "the Materials Project"}], "energy_above_that_mixture_meV_per_atom": 59}, "notes_on_the_results": {"notes": ["DFT reaches this structure both by itself and after a learned potential has taken the relaxation's first steps. No distortion of lower symmetry was looked for, except any that an order of spins or orbitals brings, so the crystal may be unstable against one.", "Another state ties with parallel spins, which are shown by convention.", "The lowest orders that were compared lie within 1 meV per magnetic atom of each other, so in this method the crystal would order only below about 10 K, if at all, unless other pairs of spins couple more strongly.", "Through its 8 F, Ba shares edges with 2 Cu and 2 Hg, and corners with 4 Ba, 4 Cu and 4 Hg. Through its 6 F, Cu shares edges with 2 Ba and 3 Hg, and corners with 4 Ba. Through its 6 F, Hg shares edges with 2 Ba and 3 Cu, and corners with 4 Ba.", "The magnetic order is undecided, since the lowest states are too close to rank with confidence.", "The gap depends on the order: in r²SCAN and on the same k-points, another state, with opposed spins and no net moment, has a gap that is 0.05 eV wider.", "The band gap is direct, at a point near k = (0, 0.44, 0.5). Both edges of the gap belong to the minority spin. The valence bands are as high at the zone-boundary point k = (0, 0, 0.5), to within 0.01 eV. Here k is in the reciprocal axes of the conventional cell.", "Without a U, the gap in r²SCAN of a compound with moments on an open d shell can be several times too narrow."]}, "run_times": {"relaxation_and_ground_state": ["The learned potential PET-MAD, first guess at the structure, which DFT may not use (9 atoms): 18 s on 4 vCPUs (AMD EPYC).", "r²SCAN single point, 12 runs: from 18 s (9 atoms, 63 k-points, light settings) to 57 s (9 atoms, 192 k-points, spin-polarised, light settings) on 4 vCPUs (Intel Xeon), summing to 7.4 min.", "r²SCAN single point, 7 runs (spin-polarised): from 10 s (18 atoms, 32 k-points, light settings) to 35 s (18 atoms, 147 k-points) on 16 vCPUs, summing to 2.3 min.", "r²SCAN relaxation, 3 runs (spin-polarised): from 7 s (18 atoms, 32 k-points, 2 steps) to 34 s (18 atoms, 32 k-points, 8 steps) on 16 vCPUs, summing to 63 s.", "r²SCAN relaxation, 2 runs (9 atoms, 45 k-points, spin-polarised): 26 s (2 steps) and 47 s (7 steps) on 4 vCPUs (Intel Xeon).", "r²SCAN single point with band energies, 2 runs (9 atoms, 294 k-points, spin-polarised): 19 s (bands at 23 k-points) and 50 s (bands at 120 k-points) on 16 vCPUs (Intel Xeon).", "r²SCAN single point with band energies (9 atoms, 45 k-points, bands at 17 k-points, spin-polarised): 16 s on 4 vCPUs (Intel Xeon).", "r²SCAN+SOC single point with band energies (9 atoms, 45 k-points, bands at 17 k-points): 23 s on 16 vCPUs (Intel Xeon).", "Together these used 1.9 vCPU-hours."]}}